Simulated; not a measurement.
{"formula": "Rb3Mn2O8", "space_group": "R-3m", "property": "relaxed structure and formation energy", "method": {"name": "r²SCAN+U (U = 1.7 eV on Mn)", "program": "dft", "known_error": "On oxides and halides with a U in our tests, it missed measured formation enthalpies by 0.03 eV per atom and volumes by 1% on average. Its competing phases and elements may have used any of our builds. Put on one zero, their energies agreed within 0.13 meV per atom in nine of ten, but about one magnetic run in fifty ended in another state."}, "notes": ["A learned potential took the relaxation's first steps, and DFT finished it. No distortion of lower symmetry was looked for, except any that an order of spins or orbitals brings, so the crystal may be unstable against one.", "The hull is built from a list of measured and predicted phases of these elements, in the same method. Most of those were relaxed by a learned potential and then loosely by DFT, which in a few left the potential's cell as it was.", "The energies of the metals with a U, and of O₂, F₂ and Cl₂, each have a shift that is fitted to measured formation enthalpies.", "The states at the Fermi level are averaged over about 0.1 eV.", "A label such as Rb1 counts that element's sites, in the structure's order.", "The formation energy is relative to bcc Rb, Mn's fitted energy and O₂'s fitted energy.", "Our list of phases has no other structure of this formula, so none was compared.", "r²SCAN+U can choose the wrong magnetic order, or give one to a crystal that really has none."], "caution": "Some of these results are doubtful; see the notes after them.", "structure": {"cell": {"a": 5.916, "c": 22.099}, "sites": [["Rb", "3a", 0, 0, 0], ["Rb", "6c", 0, 0, 0.2048], ["Mn", "6c", 0, 0, 0.4087], ["O", "6c", 0, 0, 0.3358], ["O", "18h", 0.1488, 0.8512, 0.5665]], "relaxed_in": "r²SCAN+U (U = 1.7 eV on Mn)", "before_relaxation": {"source": "a guess, made by putting other elements into another crystal's structure, and relaxing or resizing it with learned potentials", "space_group": "R-3m", "cell": {"a": 5.959, "c": 22.143}, "sites": [["Rb", "3a", 0, 0, 0], ["Rb", "6c", 0, 0, 0.2055], ["Mn", "6c", 0, 0, 0.4096], ["O", "6c", 0, 0, 0.3367], ["O", "18h", 0.1483, 0.8517, 0.5656]]}}, "values": {"formation_energy_eV_per_atom": -1.555, "energy_above_hull_meV_per_atom": 24, "band_gap_eV": 0.0, "states_at_fermi_level_per_eV_per_atom": 0.38, "unenhanced_sommerfeld_coefficient_mJ_per_K2_per_mol_of_atoms": 0.89, "density_g_per_cm3": 3.68, "volume_Å3_per_atom": 17.17, "magnetic_order": "ferromagnetic", "kind_of_order_is_decided_in_this_method": false, "net_moment_μB_per_formula_unit": 1.0, "dimensions_of_bonding": 3, "is_polar": false, "nearest_neighbours_Å": {"Mn–O": 1.61, "Rb–O": 2.9}, "neighbours": {"Rb1": "12 O (6 at 2.91 and 6 at 3.42 Å)", "Rb2": "10 O (1 at 2.90, 3 at 2.99 and 6 at 3.03 Å)", "Mn": "4 O (1 at 1.61 and 3 at 1.62 Å) [MnO₄ tetrahedron]", "O1": "1 Mn at 1.61 Å and 4 Rb (1 at 2.90 and 3 at 3.42 Å)", "O2": "1 Mn at 1.62 Å and 4 Rb (1 at 2.91, 1 at 2.99 and 2 at 3.03 Å)"}, "shortest_distances_of_other_pairs_Å": {"Rb–Mn": 3.61, "Rb–Rb": 3.81}, "lowest_mixture_of_other_formulas": [{"formula": "Rb2MnO4", "space_group": "Pnma", "share_of_atoms": 0.615, "formation_energy_eV_per_atom": -1.685, "structure_is_from": "OQMD"}, {"formula": "RbMn6O12", "space_group": "P-1", "share_of_atoms": 0.209, "formation_energy_eV_per_atom": -1.944, "structure_is_from": "the Materials Project"}, {"formula": "RbO3", "space_group": "P2_1/c", "share_of_atoms": 0.176, "formation_energy_eV_per_atom": -0.778, "structure_is_from": "the Materials Project"}], "energy_above_that_mixture_meV_per_atom": 24}, "notes_on_the_results": {"notes": ["The magnetic order is undecided, since the lowest states are too close to rank with confidence.", "In its magnetic order, a distortion strains the crystal by up to 0.3%, which is averaged out in the structure that is given.", "Occupations of the d shells' natural orbitals, out of 1 for each spin, with U = 1.7 eV on Mn: Mn, majority 0.79, 0.54, 0.52 × 2, 0.50 and minority 0.48 × 3, 0.45, 0.40.", "The electrons with a U may settle in several states, and this is the lowest that a search found in this cell.", "The crystal comes out as a metal with its U, which suits insulators: a U favours moments, and an order of charges or orbitals that would open a gap can be missed."]}, "run_times": {"relaxation_and_ground_state": ["The learned potential PET-OMat, first guess at the structure, which DFT may not use (13 atoms): 12 s on 4 vCPUs (Intel Xeon).", "r²SCAN+U single point, 2 runs (13 atoms, 49 k-points, spin-polarised): 29 to 31 s each on 4 vCPUs (Intel Xeon).", "r²SCAN+U search for the lowest filling of the orbitals, 3 runs (13 atoms, spin-polarised, light settings): from 11 s (12 k-points) to 4.9 min (16 k-points) on 4 vCPUs (Intel Xeon), summing to 8.6 min.", "r²SCAN+U single point, 16 runs (13 atoms): from 9 s (24 k-points, spin-polarised, light settings) to 54 s (49 k-points, spin-polarised) on 4 vCPUs (Intel Xeon), summing to 7.6 min.", "r²SCAN+U single point, 15 runs (spin-polarised, light settings): from 9 s (26 atoms, 36 k-points) to 39 s (52 atoms, 25 k-points) on 16 vCPUs (Intel Xeon), summing to 4.3 min.", "r²SCAN+U relaxation, 6 runs (spin-polarised): from 36 s (13 atoms, 200 k-points, 5 steps) to 3.7 min (26 atoms, 240 k-points, 3 steps) on 16 vCPUs (Intel Xeon), summing to 7.2 min.", "r²SCAN+U single point with band energies, 2 runs (13 atoms, 480 k-points, spin-polarised): 30 s (bands at 23 k-points) and 86 s (bands at 298 k-points) on 16 vCPUs (Intel Xeon).", "Together these used 4.7 vCPU-hours."]}}